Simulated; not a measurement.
{"formula": "Mg4Pd3Cu", "space_group": "R-3m", "property": "plasma frequency and Fermi velocity", "method": {"name": "r²SCAN", "program": "The DFT code and BoltzTraP2 26.3.1", "known_error": "In our tests on 28 metals, its plasma frequencies missed the measured ones by 13% in the median and were mostly too high, most of all in the magnets Fe and FeSn, at 1.7 and 2.6 times the measured."}, "notes": ["BoltzTraP2 interpolated the bands from 512 irreducible k-points. The sums over the Fermi surface are at 300 K, without spin–orbit coupling. The plasma frequency is Drude's, unscreened. All electrons are taken to have one mean free path λ, which isn't calculated. Correlations that make electrons heavier are left out."], "values": {"plasma_frequency_eV": 7.51, "rms_fermi_velocity_1e5_m_per_s": 10.0, "resistivity_times_mean_free_path_1e-16_ohm_m2": 8.96, "lowest_plasma_frequency_eV": 7.2, "highest_plasma_frequency_eV": 7.66, "resistivity_times_mean_free_path_along_best_axis_1e-16_ohm_m2": 8.7, "resistivity_times_mean_free_path_along_worst_axis_1e-16_ohm_m2": 9.54}, "structure": {"cell": {"a": 4.452, "c": 21.854}, "sites": [["Mg", "6c", 0, 0, 0.1249], ["Mg", "6c", 0, 0, 0.3748], ["Pd", "3a", 0, 0, 0], ["Pd", "6c", 0, 0, 0.2488], ["Cu", "3b", 0, 0, 0.5]], "relaxed_in": "r²SCAN", "starting_structure": "a calculated one from the Alexandria database"}, "ground_state": {"method": "r²SCAN", "program": "dft", "energy_above_hull_meV_per_atom": 20, "magnetic_order": "none"}, "notes_on_the_results": {"notes": ["The plasma frequency is 7.66 eV in the ab plane and 7.20 along c, with a root mean square of 7.51. On their own k-mesh, these sums have 0.34 states per eV and atom at the Fermi level.", "The resistivity times λ is 8.70 × 10⁻¹⁶ Ω m² in the ab plane and 9.54 along c, with a harmonic mean of 8.96."]}, "run_times": {"this_property": ["r²SCAN single point with band energies, 2 runs (8 atoms, 392 k-points): 19 s (bands at 169 k-points) and 25 s (bands at 88 k-points) on 4 vCPUs (AMD EPYC).", "r²SCAN single point with band energies, 3 runs (8 atoms, 392 k-points): from 11 s to 14 s (both of those: bands at 320 k-points) on 16 vCPUs (AMD EPYC), summing to 37 s.", "BoltzTraP2, band interpolation and Boltzmann transport, 3 runs (8 atoms, 5 bands): from 17 s (169 irreducible k-points) to 19 s (512 irreducible k-points) on 4 vCPUs (AMD EPYC), summing to 55 s.", "Together these used 16 vCPU-minutes."]}}